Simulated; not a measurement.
{"formula": "C16H30Cl4N4O2U", "space_group": "P-1", "property": "effective masses", "method": {"name": "r²SCAN+rVV10 without spin–orbit coupling or phonons, as the bare bands' conductivity masses, averaged over each edge's carriers at 300 K", "program": "The DFT code and BoltzTraP2 26.3.1", "known_error": "Our tests don't cover masses that fail their checks, or that are from a gap under 0.1 eV."}, "notes": ["Values are capped at 50 mₑ. A heavier mass is only rough, and the interpolation's noise can make it far too light.", "In reality an actinide's 5f bands are much changed by spin–orbit coupling and by correlation, which are left out, so the figures for any edge that is made of them are only a rough guide.", "The remaining notes are on the crystal's structure and ground state.", "In a crystal of molecules, the gap in r²SCAN+rVV10 was typically 35 to 45% narrower than by G₀W₀ in our tests.", "With spin–orbit coupling a gap in r²SCAN+rVV10 is usually too narrow, so it needn't be nearer the real one than the gap without."], "caution": "Some of these results are doubtful; see the notes after them.", "values": {"electron_mass_mₑ": null, "hole_mass_mₑ": null}, "structure": {"cell": {"a": 8.848, "b": 8.781, "c": 8.891, "alpha": 75.56, "beta": 68.03, "gamma": 64.43}, "sites": [["N", "2i", 0.224, 0.291, 0.2103], ["N", "2i", 0.2583, 0.078, 0.3964], ["H", "2i", 0.1477, 0.3508, 0.003], ["H", "2i", 0.158, 0.5301, 0.7511], ["H", "2i", 0.145, 0.5234, 0.0758], ["H", "2i", 0.1674, 0.9069, 0.5781], ["H", "2i", 0.1927, 0.4799, 0.3441], ["H", "2i", 0.2351, 0.2038, 0.5855], ["H", "2i", 0.2665, 0.0459, 0.1609], ["H", "2i", 0.3169, 0.5622, 0.5691], ["H", "2i", 0.3203, 0.8226, 0.3925], ["H", "2i", 0.3394, 0.3537, 0.6613], ["H", "2i", 0.3547, 0.6198, 0.8163], ["H", "2i", 0.3931, 0.8689, 0.5325], ["H", "2i", 0.4688, 0.2348, 0.9051], ["H", "2i", 0.481, 0.3779, 1.0024], ["H", "2i", 0.4581, 0.5377, 0.292], ["U", "1a", 0, 0, 0], ["C", "2i", 0.2193, 0.3907, 0.052], ["C", "2i", 0.2156, 0.3489, 0.3446], ["C", "2i", 0.2367, 0.215, 0.4617], ["C", "2i", 0.2514, 0.1263, 0.2438], ["C", "2i", 0.2988, 0.4838, 0.6859], ["C", "2i", 0.2869, 0.9075, 0.4802], ["C", "2i", 0.4049, 0.4908, 0.7836], ["C", "2i", 0.4045, 0.3654, 0.9373], ["O", "2i", 0.0469, 0.826, 0.8987], ["Cl", "2i", 0.1259, 0.7886, 0.2353], ["Cl", "2i", 0.32, 0.0073, 0.8404]], "relaxed_in": "r²SCAN+rVV10", "starting_structure": "a measured one from the Crystallography Open Database"}, "ground_state": {"method": "r²SCAN+rVV10", "program": "dft", "energy_above_hull_meV_per_atom": 153, "magnetic_order": "none"}, "notes_on_the_results": {"notes": ["Carrier masses, by BoltzTraP2 on the DFT code's bands in r²SCAN+rVV10 without spin–orbit coupling, whose gap is 2.52 eV. They are averaged over the carriers in all of a band edge's valleys at 300 K, with one relaxation time. Below, k is in the reciprocal axes of the conventional cell. The figures in these notes are only a guide, and aren't given as values.", "Electrons, whose edge lies at the zone-boundary point k = (0, 0.5, 0.5): 96000 mₑ at 14° from a and over 100000 across that direction, with a harmonic mean of over 100000. Their band comes within 0.02 eV of that edge at the zone-boundary point k = (0.5, 0.5, 0.5), where the gap counts as direct. Their density-of-states mass, with all bands and valleys, is 26.4 mₑ. At the edge's own wavevector, the next band lies 0.17 eV higher. Among the states within 0.1 eV of the edge, that vertical distance falls to about 0.16 eV.", "Holes, whose edge lies at the zone-boundary point k = (0.5, 0.5, 0.5): 3.45 mₑ at 5° from [10−1], 11.9 at 12° from b and 38.7 at 15° from [101], with a harmonic mean of 7.50. Their density-of-states mass, with all bands and valleys, is 8.00 mₑ. At the edge's own wavevector, the next band lies 0.14 eV lower. Among the states within 0.1 eV of the edge, that vertical distance falls to zero.", "The interpolation failed our checks on a uniform k-mesh of 120 points, so these masses are from one of 810, with any finer points near the band edges.", "These masses aren't settled, since they fail our usual checks: the electrons' interpolated slopes are too far from the calculated ones."]}, "run_times": {"this_property": ["r²SCAN+rVV10 single point with band energies, 28 runs (57 atoms, 3×3×3 k-mesh): from 8 s (bands at 1 k-point) to 4.3 min (bands at 804 k-points) on 16 vCPUs, summing to 38 min.", "BoltzTraP2, band interpolation and Boltzmann transport, 2 runs (57 atoms, 8 bands): 4 s (327 irreducible k-points) and 22 s (966 irreducible k-points) on 4 vCPUs (AMD EPYC).", "BoltzTraP2, band interpolation and Boltzmann transport (57 atoms, 8 bands, 3,070 irreducible k-points): 94 s on 32 vCPUs (AMD EPYC).", "Together these used 11 vCPU-hours."]}}